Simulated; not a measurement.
{"formula": "SrTiO3", "space_group": "Pm-3m", "property": "relaxed structure and ground state", "method": {"name": "r²SCAN+D3", "program": "dft", "in_general": "The crystal is relaxed with density functional theory in a plane-wave PAW code, using r²SCAN+D3, with spin. That is r²SCAN, a meta-GGA functional, with the D3(BJ) correction for dispersion forces. DFT starts from a learned potential's guess (PET-MAD or PET-OMat) where that lies near the starting structure, and from the starting structure too where the guess goes far. A few collinear magnetic orders are tried wherever a moment survives, and the relaxation keeps the starting symmetry unless such an order lowers it. All this is at 0 K, for perfectly ordered crystals, without zero-point energy, spin–orbit coupling or a Hubbard U. D3 adds an attraction between pairs of atoms, whose strength goes by their elements and their numbers of neighbours. It is used with Becke–Johnson damping and without its three-body term. D4 has one, but its pair terms differ too, since they depend on charges and have other fitted numbers. In the binding between layers, chains or molecules, that difference outweighed the triples in about half of 38 crystals that we compared. For some elements the pairs' strength can change abruptly with the number of neighbours, which put steps of up to 75 meV per atom in the energies of their measured crystals as we scaled the cells. Such steps turned up with Cr, Mn, Fe, Co, Ni, Ge, Mo, Tc, Ru, Pd, In, Sn, W, Re, Tl and Pb, though seldom with some of them."}, "values": {"volume_Å3_per_atom": 11.82, "density_g_per_cm3": 5.16, "formation_energy_eV_per_atom": -3.503, "band_gap_eV": 2.28, "least_direct_gap_eV": 2.64, "magnetic_order": "none"}, "structure": {"cell": {"a": 3.895}, "sites": [["Sr", "1a", 0, 0, 0], ["Ti", "1b", 0.5, 0.5, 0.5], ["O", "3c", 0, 0.5, 0.5]], "relaxed_in": "r²SCAN+D3", "starting_structure": "a measured one from the Crystallography Open Database", "before_relaxation": {"space_group": "Pm-3m", "cell": {"a": 3.905}, "sites": [["Sr", "1a", 0, 0, 0], ["Ti", "1b", 0.5, 0.5, 0.5], ["O", "3c", 0, 0.5, 0.5]]}}, "measured": ["Measured at an unlisted temperature: a = 3.905 Å (Longo et al., Physical Chemistry Chemical Physics, 2010; COD 7212245). The relaxed volume is 0.8% smaller."], "notes_on_the_results": {"notes": ["Relaxed SrTiO₃: space group Pm-3m, 5 atoms in the primitive cell, 11.82 Å³ per atom, 5.16 g/cm³", "Neighbours: Sr has 12 O at 2.75 Å [SrO₁₂ cuboctahedron]. Ti has 6 O at 1.95 Å [TiO₆ octahedron]. O has 2 Ti at 1.95 Å (180° apart) and 4 Sr at 2.75 Å. The shortest Sr–Ti distance is 3.37 Å, Sr–Sr 3.89 Å and Ti–Ti 3.89 Å.", "Formation energy: −3.503 eV per atom, from fcc Sr (space group Fm-3m, ferromagnetic in r²SCAN+D3, unlike the real metal; the moments lower it by about 8 meV per atom), ω-Ti (space group P6/mmm; r²SCAN+D3 puts this form 22 meV per atom lower than hcp Ti) and O₂ molecules.", "Magnetism: no moments survive from a start with parallel spins.", "Band gap (r²SCAN+D3): 2.28 eV, indirect, from R to Γ. The least direct gap is 2.64 eV, at Γ."]}, "run_times": {"this_calculation": ["r²SCAN+D3 single point, 2 runs (5 atoms): 3 s (128 k-points, spin-polarised) and 3 s (686 k-points) on 4 vCPUs (Intel Xeon).", "r²SCAN+D3 relaxation (5 atoms, 128 k-points, 4 steps): 6 s on 4 vCPUs (Intel Xeon).", "r²SCAN+D3 single point with band energies, 2 runs (5 atoms, 128 k-points): 1 s (bands at 4 k-points) and 2 s (bands at 44 k-points) on 4 vCPUs (Intel Xeon).", "s-dftd3, D3 dispersion energies at several volumes (5 atoms): 1 s on 4 vCPUs (AMD EPYC).", "Together these used 64 vCPU-seconds."]}}